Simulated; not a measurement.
{"conductor": "Al3Zr (D023)", "space_group": "I4/mmm (139)", "shape": "a free-standing (110) film with both faces ending in Al", "atoms_in_the_bare_cut's_repeat": "Al16Zr4", "nominal_thickness_nm_at_r²SCAN's_lattice": 0.71, "series": ["The (110) films of Al3Zr (D023) with both faces ending in Al", "Conductors' bare films of about 0.7 nm in thickness"], "about": "The ballistic conductance counts the channels that are open along the current, with the atoms at rest. It's the most that this perfect periodic structure could pass, with ideal contacts, and isn't a resistivity: a real line conducts far less once it's longer than a mean free path, and roughness can scatter its surface's states most.", "method": "Plane-wave PAW DFT in VASP, in r²SCAN, PBEsol, RPBE and PBEsol+SOC, at 450 eV, with the datasets Al and Zr_sv, about 15 Å of vacuum and no dipole correction. The structure is r²SCAN's, and in PBEsol and RPBE it's scaled evenly to that method's own bulk volume, without being relaxed again. PBEsol+SOC adds spin–orbit coupling to PBEsol's converged potential, without further self-consistency. The self-consistent run, which gives the work function, has a Gaussian smearing of 0.06 eV, and k-points that span 60 Å or more. In its fixed potential we took the bands and their slopes at 48 k-points in r²SCAN. Our own script then continued each level linearly across its cell of that mesh, found the chemical potential at 300 K, and averaged the number of open channels over the electrons' energies. The bulk's values are calculated likewise, along the same direction. The nominal thickness is that of a layer that holds the conductor's atoms at the bulk's mean volume for an atom. The excess energy is at 0 K, over as much of the bulk crystal as its atoms make, with the rest as Al metal. That is a lower bound, as the conductor may form a richer compound before it can stand beside that element. 1 fΩ m² is 10⁻¹⁵ Ω m², and one quantum is 77.5 µS.", "structure_found_by": "It's a flat cut through the crystal. It keeps r²SCAN's bulk lattice along its plane, in the shortest repeat. PBEsol relaxed all its atoms, both as cut and from a shaken start with no symmetry. The shaken one ended no lower, to within 7 meV, so r²SCAN then relaxed the other. Longer repeats and other packings weren't searched, so it needn't be the lowest form, and a real film might reconstruct or break up. r²SCAN's relaxation has 0.1 eV of smearing, and k-points that span 40 Å or more. With those it also tried a start with parallel moments and one with mixed signs. No moment of 0.1 μB stayed that lowers the cell by 3 meV, so the final runs start with no spin.", "tests": "Our sums gave free electrons' exact conductance within 1% in one, two and three dimensions, but they can miscount at a node or a small gap, usually upwards, unless the mesh there is very fine. Several metals' bulk conductances are within about 1% of those that a second code, our DFT code, gave by another method, and CoSi's and CuAl2's within 3%. A finer mesh moved most tested bulks' by at most about 1%. In seven films, of Cu, Ru, Mo, NiAl, MoP, CoSi and NbAs, a cutoff of 600 eV, 5 Å more vacuum, denser k-points or a finer mesh for the bands moved r²SCAN's conductance by at most 1.1%, its excess energy by 0.4% and its work function by 0.03 eV (0.7%). ", "lab_check": "The conductance hasn't been checked against measurements. The work functions missed our check, on 24 clean faces of ten elements, in films of 1.5 nm or more, against Derry, Kern and Worth's recommended values (as arXiv:1902.07811 quotes them). On average r²SCAN's were 0.28 eV (5.9%) off, PBEsol's 0.20 eV (4.2%) and RPBE's 0.41 eV (8.7%), mostly too low, where our mark was 5%. Their changes between faces were 38 to 43% off, against a mark of 35%, though about 89% had the right sign.", "results": {"r²SCAN": {"ballistic_conductance_along": {"[1-10]": {"in_quanta_of_2e2_over_h_per_nm_of_width": 3.85, "per_area_of_the_cross_section_per_fOhm_m2": 0.423, "the_bulk's_per_fOhm_m2": 0.43, "over_the_bulk's": 0.984, "quanta_with_the_chemical_potential_shifted_by_eV": {"-0.2": 5.04, "-0.1": 4.72, "+0.1": 3.25, "+0.2": 2.71}}, "[1-1-1]": {"in_quanta_of_2e2_over_h_per_nm_of_width": 4.38, "per_area_of_the_cross_section_per_fOhm_m2": 0.48, "the_bulk's_per_fOhm_m2": 0.313, "over_the_bulk's": 1.53, "quanta_with_the_chemical_potential_shifted_by_eV": {"-0.2": 4.85, "-0.1": 4.75, "+0.1": 3.93, "+0.2": 3.26}}}, "density_of_states_at_the_chemical_potential_per_eV_and_atom_of_the_conductor": 0.487, "the_bulk's_density_of_states": 0.238, "work_function_eV": 4.12, "excess_energy_eV_per_atom": 0.412, "excess_energy_per_nominal_surface_J_m2": 1.36}, "PBEsol": {"lengths_scaled_by": 0.9977, "ballistic_conductance_along": {"[1-10]": {"in_quanta_of_2e2_over_h_per_nm_of_width": 4.03, "per_area_of_the_cross_section_per_fOhm_m2": 0.443, "the_bulk's_per_fOhm_m2": 0.435, "over_the_bulk's": 1.02, "quanta_with_the_chemical_potential_shifted_by_eV": {"-0.2": 5.11, "-0.1": 4.91, "+0.1": 3.34, "+0.2": 2.44}}, "[1-1-1]": {"in_quanta_of_2e2_over_h_per_nm_of_width": 4.59, "per_area_of_the_cross_section_per_fOhm_m2": 0.504, "the_bulk's_per_fOhm_m2": 0.315, "over_the_bulk's": 1.6, "quanta_with_the_chemical_potential_shifted_by_eV": {"-0.2": 4.99, "-0.1": 5.05, "+0.1": 4.01, "+0.2": 3.39}}}, "density_of_states_at_the_chemical_potential_per_eV_and_atom_of_the_conductor": 0.571, "the_bulk's_density_of_states": 0.256, "work_function_eV": 4.12, "excess_energy_eV_per_atom": 0.432, "excess_energy_per_nominal_surface_J_m2": 1.43}, "RPBE": {"lengths_scaled_by": 1.0113, "ballistic_conductance_along": {"[1-10]": {"in_quanta_of_2e2_over_h_per_nm_of_width": 3.87, "per_area_of_the_cross_section_per_fOhm_m2": 0.419, "the_bulk's_per_fOhm_m2": 0.422, "over_the_bulk's": 0.992, "quanta_with_the_chemical_potential_shifted_by_eV": {"-0.2": 5.11, "-0.1": 4.86, "+0.1": 3.28, "+0.2": 2.45}}, "[1-1-1]": {"in_quanta_of_2e2_over_h_per_nm_of_width": 4.31, "per_area_of_the_cross_section_per_fOhm_m2": 0.468, "the_bulk's_per_fOhm_m2": 0.305, "over_the_bulk's": 1.53, "quanta_with_the_chemical_potential_shifted_by_eV": {"-0.2": 4.82, "-0.1": 4.79, "+0.1": 3.74, "+0.2": 3.03}}}, "density_of_states_at_the_chemical_potential_per_eV_and_atom_of_the_conductor": 0.55, "the_bulk's_density_of_states": 0.261, "work_function_eV": 3.99, "excess_energy_eV_per_atom": 0.358, "excess_energy_per_nominal_surface_J_m2": 1.15}, "PBEsol+SOC": {"lengths_scaled_by": 0.9977, "ballistic_conductance_along": {"[1-10]": {"in_quanta_of_2e2_over_h_per_nm_of_width": 3.88, "per_area_of_the_cross_section_per_fOhm_m2": 0.426, "the_bulk's_per_fOhm_m2": 0.434, "over_the_bulk's": 0.981, "quanta_with_the_chemical_potential_shifted_by_eV": {"-0.2": 5.06, "-0.1": 4.88, "+0.1": 3.13, "+0.2": 2.37}}, "[1-1-1]": {"in_quanta_of_2e2_over_h_per_nm_of_width": 4.46, "per_area_of_the_cross_section_per_fOhm_m2": 0.49, "the_bulk's_per_fOhm_m2": 0.315, "over_the_bulk's": 1.56, "quanta_with_the_chemical_potential_shifted_by_eV": {"-0.2": 4.91, "-0.1": 4.94, "+0.1": 3.89, "+0.2": 3.31}}}, "density_of_states_at_the_chemical_potential_per_eV_and_atom_of_the_conductor": 0.568, "the_bulk's_density_of_states": 0.256}}, "agreement_on_the_conductance_per_area": {"[1-10]": {"range_across_methods_as_percent_of_their_mean": 6, "it_is": "within 3% of the bulk's in at least one method"}, "[1-1-1]": {"range_across_methods_as_percent_of_their_mean": 8, "it_is": "above the bulk's in every method"}}, "inside_the_film": {"about": "In r²SCAN. The shares of the conductance along [1-10] weigh each state by its projections on the atoms' spheres, which favour d orbitals.", "layers": 5, "spacings_of_the_top_layers_in_the_bulk_and_here_A": [[1.414, 1.158], [1.414, 1.541], [1.414, 1.541]], "percent_of_the_conductance_by_layer_from_the_top": [["Al4", 9.2], ["Al2Zr2", 37.6], ["Al4", 6.4], ["Al2Zr2", 37.6], ["Al4", 9.2]]}, "structure_in_r²SCAN": {"repeat_A": [[5.654, 0.0, 0.0], [2.827, 8.6072, 0.0]], "currents'_directions": {"[1-10]": [1.0, 0.0, 0.0], "[1-1-1]": [0.312, 0.95, 0.0]}, "atoms_A": [["Al", 1.414, 4.304, 7.761], ["Al", 4.241, 4.304, 7.761], ["Al", 1.409, 0.0, 7.54], ["Al", -1.409, 0.0, 7.54], ["Al", 0.0, 2.075, 8.624], ["Al", 2.827, 6.532, 8.624], ["Zr", 5.654, 6.567, 8.994], ["Zr", 2.827, 2.04, 8.994], ["Al", 4.241, 4.304, 10.35], ["Al", 1.414, 4.304, 10.35], ["Al", -1.414, 0.0, 10.35], ["Al", 1.414, 0.0, 10.35], ["Al", 2.827, 2.075, 12.076], ["Al", 5.654, 6.532, 12.076], ["Zr", 2.827, 6.567, 11.706], ["Zr", 0.0, 2.04, 11.706], ["Al", 1.414, 4.304, 12.939], ["Al", 4.241, 4.304, 12.939], ["Al", 1.418, 0.0, 13.16], ["Al", -1.418, 0.0, 13.16]]}, "run_times": ["r²SCAN relaxation of a bulk crystal, in VASP, 4 runs (1 to 8 atoms): 12 to 1,015 s each on 16 vCPUs (AMD EPYC, Intel Xeon).", "r²SCAN bands of a bulk crystal, in VASP (8 atoms): 2,958 s on 32 vCPUs (AMD EPYC).", "PBEsol relaxation of a bulk crystal, in VASP, 4 runs (1 to 8 atoms): 6 to 493 s each on 16 vCPUs (AMD EPYC).", "PBEsol bands of a bulk crystal, in VASP (8 atoms): 1,042 s on 32 vCPUs (Intel Xeon).", "RPBE relaxation of a bulk crystal, in VASP, 4 runs (1 to 8 atoms): 6 to 1,514 s each on 16 vCPUs (AMD EPYC, Intel Xeon).", "RPBE bands of a bulk crystal, in VASP (8 atoms): 1,830 s on 32 vCPUs (AMD EPYC).", "PBEsol bands with spin–orbit coupling of a bulk crystal, in VASP (8 atoms): 4,928 s on 32 vCPUs (Intel Xeon).", "PBEsol relaxation of a film, in VASP, 2 runs (20 atoms): 231 to 261 s each on 32 vCPUs (AMD EPYC).", "r²SCAN relaxation of a film, in VASP (20 atoms): 603 s on 32 vCPUs (Intel Xeon).", "r²SCAN single point of a film, in VASP, 2 runs (20 atoms): 453 to 658 s each on 32 vCPUs (AMD EPYC, Intel Xeon).", "r²SCAN bands of a film, in VASP (20 atoms): 1,399 s on 32 vCPUs (AMD EPYC).", "r²SCAN single point of a bulk crystal, in VASP, 2 runs (1 to 8 atoms): 20 to 1,284 s each on 16 vCPUs (AMD EPYC).", "PBEsol bands of a film, in VASP (20 atoms): 529 s on 32 vCPUs (AMD EPYC).", "PBEsol single point of a bulk crystal, in VASP, 2 runs (1 to 8 atoms): 5 to 512 s each on 16 vCPUs (AMD EPYC, Intel Xeon).", "RPBE bands of a film, in VASP (20 atoms): 513 s on 32 vCPUs (AMD EPYC).", "RPBE single point of a bulk crystal, in VASP, 2 runs (1 to 8 atoms): 37 to 831 s each on 16 vCPUs (AMD EPYC).", "PBEsol bands with spin–orbit coupling of a film, in VASP (20 atoms): 1,355 s on 32 vCPUs (AMD EPYC)."]}